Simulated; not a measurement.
{"formula": "AlO(OH)", "space_group": "Pnma", "property": "the elastic constants, and the bulk, shear and Young's moduli", "method": {"name": "small strains, starting from the crystal as relaxed in r²SCAN+D3", "program": "our DFT code", "run_in": "r²SCAN+D3", "as_run": ["Our DFT code strained the relaxed crystal, in r²SCAN+D3."], "in_general": "The cell is strained slightly along each independent direction, its atoms are relaxed, and the elastic constants are read from the stresses, in the ground state's own method and magnetic order. The moduli are Hill's means for a dense polycrystal at 0 K. They say how a perfect crystal gives at first, and nothing of when it yields or breaks. Our DFT code, VASP or ABINIT gives the forces and stresses, and our own scripts fit the constants to them. Outside our DFT code they also relax the atoms, and they correct VASP's stress for its cutoff."}, "notes": ["Our DFT code strained the relaxed crystal, in r²SCAN+D3."], "structure": {"cell": {"a": 9.387, "b": 2.834, "c": 4.375}, "sites": [["Al", "4c", 0.1439, 0.25, 0.0468], ["O", "4c", 0.3018, 0.25, 0.7917], ["O", "4c", 0.4461, 0.25, 0.3024], ["H", "4c", 0.4106, 0.25, 0.0876]], "relaxed_in": "r²SCAN+D3", "starting_structure": "a measured one from the Crystallography Open Database"}, "values": {"bulk_modulus_in_GPa": 161, "shear_modulus_in_GPa": 125, "Young's_modulus_in_GPa": 298}, "notes_on_the_results": {"notes": ["Elastic constants in GPa (atoms relaxed under strains of about 1%, x along a and y in the plane of a and b): C₁₁ = 357, C₁₂ = 95.6, C₁₃ = 76.3, C₂₂ = 409, C₂₃ = 48.0, C₃₃ = 268, C₄₄ = 101, C₅₅ = 127, C₆₆ = 135.", "A polycrystal, by Hill's mean: bulk modulus 161 GPa, shear modulus 125 GPa, Young's modulus 298 GPa, Poisson's ratio 0.19."]}, "run_times": {"this_calculation": ["Our DFT code, r²SCAN+D3 relaxation in a fixed cell for the elastic constants, 7 runs (16 atoms, 160 k-points): from 6 s (5 steps) to 19 s (4 steps) on 16 vCPUs, summing to 91 s."]}}